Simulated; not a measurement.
{"formula": "BaAgSb", "space_group": "P6_3/mmc", "property": "point defect", "of": {"defect": "interstitial Ag"}, "method": {"name": "HSE06 supercell at one k-point, with the atoms held where r²SCAN+rVV10 left them after a search in PBEsol, and corrected for its size", "program": "VASP 6.6.1, with our DFT code for the band gap and the permittivities, and pydefect 0.10.1 for the correction", "known_error": "This sort of defect wasn't checked systematically, but donors' levels deeper than 0.1 eV were 0.3 eV from measured ones on average, and anion vacancies' 0.5 eV."}, "notes": ["Charges from +3 to −3 were calculated, in a supercell of 48 atoms whose images lie 9.7 Å apart. There, at one mean-value k-point, away from Γ, VASP relaxed 19 defect structures with PBEsol, and then, with r²SCAN+rVV10, the best at each charge that the defect held. A relaxation stops, often at its first step in the second functional, once it is predicted to gain under 4 meV more in the first or 8 meV in the second, and that gain is counted. One that runs out of steps may have up to 50 meV left. The size correction (after Kumagai and Oba) uses a static permittivity of 19 to 20 by axis.", "Where Ag has a partly filled d or f shell, its levels are less sure, since its structures and spins come from semilocal functionals, and a hybrid too can misplace such a shell.", "Only its likeliest places were calculated, so a lower one may have been missed. Only the nearest neighbours are listed, so longer bonds may be left out.", "A shallow level's depth isn't the hybrid's own, since the model takes its mass and permittivity from the study in r²SCAN.", "The remaining notes are on the crystal's structure and ground state.", "With spin–orbit coupling a gap in r²SCAN+rVV10 is usually too narrow, so it needn't be nearer the real one than the gap without."], "caution": "The crystal's structure or ground state is in some doubt; see the notes after the results.", "structure": {"cell": {"a": 4.843, "c": 9.202}, "sites": [["Ba", "2a", 0, 0, 0], ["Ag", "2c", "1/3", "2/3", 0.25], ["Sb", "2d", "1/3", "2/3", 0.75]], "relaxed_in": "r²SCAN+rVV10", "starting_structure": "a calculated one from the Materials Project"}, "values": {"host_band_gap_eV": 0.51, "stable_charges": [1, 0], "transition_levels": [{"charges": "+1/0", "above_valence_band_eV": 0.51, "below_conduction_band_eV": 0.0, "kind": "shallow donor"}]}, "ground_state": {"method": "r²SCAN+rVV10", "program": "our DFT code", "energy_above_hull_meV_per_atom": 0, "magnetic_order": "none"}, "notes_on_the_results": {"notes": ["VASP then ran HSE06 on four of the defect's structures and on the perfect cell, with the atoms held. Those are the states that were stable in r²SCAN or might become so, with any other spin that lay lowest in PBEsol but that neither of the two could hold, and the hybrid hasn't tested any other charge. The valence-band top is the perfect cell's highest level, moved by r²SCAN's step from its k-point to the true top, and the gap of 0.5 eV is HSE06's by our DFT code. These values leave out spin–orbit coupling, which narrows the ground state's gap by 0.16 eV.", "As the Fermi level rises through the gap, the defect's charge goes from +1 to 0. (+1/0) is shallow: no deeper state of its electron was found, and a hydrogen-like model with a calculated band mass of 0.28 free-electron masses binds it by under 0.01 eV. No negative state was found to be stable in the gap (though the crossing (+1/−1) lies only 0.04 eV inside the conduction band).", "Counting from the valence-band top, the study from r²SCAN+rVV10's energies, in the same gap, has (+1/−1) at 0.35 eV.", "At a charge of +1, it has 1 Ag at 2.66 Å, 4 Sb at 2.92 to 3.05 Å and 3 Ba at 3.17 Å, and one Ag atom has moved 1.3 Å away from it.", "The remaining notes are on the crystal's structure and ground state.", "In r²SCAN+rVV10, a gap as narrow as this crystal's is often half the real one, or less."]}, "run_times": {"this_property": ["Our DFT code, r²SCAN single point, 2 runs (6 atoms): 6 s (75 k-points) and 8 s (256 k-points) on 4 vCPUs (AMD EPYC).", "Our DFT code, r²SCAN single point with band energies, 4 runs (6 atoms): from 5 s (144 k-points, bands at 4 k-points) to 11 s (196 k-points, bands at 84 k-points) on 4 vCPUs (AMD EPYC), summing to 30 s.", "Our DFT code, HSE06 single point (6 atoms, 108 k-points): 20 s on 16 vCPUs (AMD EPYC).", "Our DFT code, r²SCAN DFPT Γ-point phonons, permittivity and Born charges with their ground state (6 atoms, 196 k-points, 726-point k-mesh for the density and further k-points of its own for the field's response): 65 s on 16 vCPUs (AMD EPYC).", "pydefect, finite-size charge corrections, 30 runs: 2 to 3 s each on 4 vCPUs, summing to 64 s.", "Its runs, timed or not, include those on the perfect crystal, and the semilocal search for the defect's structures."]}}